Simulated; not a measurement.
{"formula": "Ca5Al2P6", "space_group": "Pbam", "property": "point defect", "of": {"defect": "Ge on P's site", "site": ["P", "4h", 0.0139, 0.4121, 0.5]}, "method": {"name": "r²SCAN supercell at one k-point, searched from several starting structures in PBEsol, corrected for its size, and set against HSE06's band edges", "program": "VASP 6.6.1, with our DFT code for the band edges and the permittivity, and pydefect 0.10.1 for the correction", "known_error": "Twenty-four acceptors' levels were 0.26 eV from measured ones on average, and mostly too deep; formation energies were 0.5 eV off for Schottky and Frenkel pairs, nearly all in halides, and a like calculation of neutral oxygen vacancies was 0.8 eV off."}, "caution": "Some of these results are doubtful; see the notes after them.", "structure": {"cell": {"a": 11.111, "b": 12.765, "c": 4.026}, "sites": [["Ca", "2a", 0, 0, 0], ["Ca", "4g", 0.0891, 0.2536, 0], ["Ca", "4g", 0.1782, 0.5101, 0], ["Al", "4h", 0.1707, 0.7115, 0.5], ["P", "4g", 0.1592, 0.8134, 0], ["P", "4h", 0.0139, 0.4121, 0.5], ["P", "4h", 0.1594, 0.1008, 0.5]], "relaxed_in": "r²SCAN", "starting_structure": "a calculated one from the Alexandria database"}, "values": {"host_band_gap_eV": 1.19, "stable_charges": [1, 0, -1], "transition_levels": [{"charges": "+1/0", "above_valence_band_eV": 0.19, "below_conduction_band_eV": 1.0}, {"charges": "0/-1", "above_valence_band_eV": 0.67, "below_conduction_band_eV": 0.52}], "formation_energy_with_fermi_level_at_valence_band_top_eV": {"+1": 0.68, "0": 0.87, "-1": 1.54}, "formation_energy_with_fermi_level_in_mid_gap_eV": 0.87, "growth_for_these_energies": {"favours_the_defect": "most", "chemical_potentials_from_elements_at_0_K_eV": {"Ge": -0.11, "P": -0.57}, "in_equilibrium_with": ["the phases into which the crystal would decompose, in its place", "solid CaP from the Materials Project", "solid Ca₃Al₂P₄ from the Materials Project", "solid Ca₃AlP₃ (structure by analogy)", "solid Ca₃Ge₂P₄ from the Materials Project"]}, "unpaired_electrons": {"+1": 0, "0": 1, "-1": 0}, "capture_of_a_carrier": {"charge_before": -1, "captures": "hole", "zero_phonon_line_eV": 0.67, "relaxation_energy_eV": 0.23, "mean_phonon_energy_meV": 36, "huang_rhys_factor": 6.4, "classical_barrier_to_nonradiative_capture_eV": 0.22, "emission_peak_if_radiative_eV": 0.44, "emission_width_at_300_K_eV": 0.27}}, "ground_state": {"method": "r²SCAN", "program": "our DFT code", "energy_above_hull_meV_per_atom": 12, "magnetic_order": "none"}, "notes_on_the_results": {"notes": ["Charges from +1 to −1 were calculated, in a supercell of 78 atoms whose images lie 11.1 Å apart. There, at one mean-value k-point, away from Γ, VASP relaxed ten defect structures with PBEsol, and then, with r²SCAN, the best at each charge that the defect held. A relaxation stops, often at its first step in the second functional, once it is predicted to gain under 4 meV more in the first or 8 meV in the second, and that gain is counted. One that runs out of steps may have up to 50 meV left. The size correction (after Kumagai and Oba) uses a static permittivity of 14.8 to 16.6 by axis. Of three sites it is on the one that is lowest at a charge of −1, by 0.62 and 0.95 eV in PBEsol. Its other charges were started only there, and on another site its levels may differ.", "Aligned by the mean electrostatic potential, HSE06's valence-band top lies 0.26 eV below r²SCAN's, and its conduction-band bottom 0.13 eV above r²SCAN's, whose gap is 0.81 eV with the supercell's settings. Unless it is said below, a deep level stays put while those edges move, so its depth changes by that edge's shift.", "At a charge of −1, it has 1 P at 2.41 Å, 1 Al at 2.61 Å and 1 Ca at 2.93 Å, where P had 1 P at 2.26 Å, 1 Al at 2.59 Å and 1 Ca at 2.97 Å. At a charge of 0, with one unpaired electron and 38% of the atoms' spin on one Ge, it has 1 P at 2.36 Å and 1 Al at 2.63 Å, where P had 1 P at 2.26 Å and 1 Al at 2.59 Å. At a charge of +1, it has 1 P at 2.31 Å and 1 Al at 2.65 Å, where P had 1 P at 2.26 Å and 1 Al at 2.59 Å.", "These energies put the crystal 12 meV per atom above its competing phases of other formulas, which is within the functional's error, so it is taken as level with them, which narrows the chemical potentials' range or fixes them.", "At a charge of −1 the defect can capture a hole from the valence-band top, which frees 0.67 eV. The atoms then move, by 1.1 amu^½ Å in mass-weighted distance, and give 0.23 eV to phonons, so the emission peaks at 0.44 eV. Of that relaxation, 0.09 eV is the correction for the cell's size, mostly for the ions' polarisation beyond it. The motion and its forces are only those within the cell. By the forces that set off that motion, the phonons' mean energy is 36 meV, and so the Huang–Rhys factor is 6.4. That makes the band 0.21 eV wide at half its height in the cold, and 0.27 eV at 300 K. The two states' parabolas cross 0.22 eV up, which is the classical barrier to capture without light. Any error in HSE06's gap passes into these energies. Stiff modes rule the phonons' mean energy, so the Huang–Rhys factor is a lower bound. In our tests in GaN, this method's emission peaks were 0.15 to 0.9 eV too low.", "The level (+1/0) lies inside r²SCAN's own valence band, and would leave the gap if it moved with that edge to HSE06's. Only the nearest neighbours are listed, so longer bonds may be left out.", "The remaining notes are on the crystal's structure and ground state.", "At its size, the gap in r²SCAN is typically 20 to 40% too narrow, by our tests, and can be under half the real one."]}, "run_times": {"this_property": ["Our DFT code, r²SCAN single point (26 atoms, 20 k-points): 8 s on 4 vCPUs (AMD EPYC).", "Our DFT code, HSE06 single point with band energies (26 atoms, 32 k-points, bands at 2 k-points): 3.2 min on 32 vCPUs (AMD EPYC).", "Our DFT code, r²SCAN single point with band energies (26 atoms, 63 k-points, bands at 4 k-points): 7 s on 16 vCPUs (AMD EPYC).", "Our DFT code, r²SCAN DFPT Γ-point phonons, permittivity and Born charges with their ground state (26 atoms, 48 k-points, 144-point k-mesh for the density and further k-points of its own for the field's response): 5.3 min on 16 vCPUs (AMD EPYC).", "pydefect, finite-size charge corrections, 25 runs: 2 to 3 s each on 4 vCPUs, summing to 61 s.", "Its runs, timed or not, include those on the perfect crystal, and any on an element, but not those behind its hull of competing phases."]}}